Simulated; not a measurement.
{"formula": "Hf6CoIn2", "space_group": "P-62m", "property": "relaxed structure and formation energy", "method": {"name": "r²SCAN", "program": "dft", "known_error": "On alloys and other crystals with few anions or none in our tests, it missed measured formation enthalpies by 0.05 eV per atom and volumes by 1.5% on average. Its competing phases and elements may have used any of our builds. Put on one zero, their energies agreed within 0.13 meV per atom in nine of ten, but about one magnetic run in fifty ended in another state."}, "notes": ["A learned potential took the relaxation's first steps, and DFT finished it. No distortion of lower symmetry was looked for, except any that an order of spins or orbitals brings, so the crystal may be unstable against one.", "The values with spin–orbit coupling rest on a further run, with no atom moved. All the others leave it out.", "The hull is built from a list of measured and predicted phases of these elements, in the same method. Most of those were relaxed by a learned potential and then loosely by DFT, which in a few left the potential's cell as it was.", "In our tests the cohesive energies of 22 transition metals missed by 0.4 eV per atom on average, and a compound carries its elements' errors in proportion.", "The states at the Fermi level are averaged over about 0.1 eV.", "A label such as Hf1 counts that element's sites, in the structure's order.", "The formation energy is relative to hcp Hf, ferromagnetic fcc Co (lower in r²SCAN than its usual form) and tetragonal In.", "Our list of phases has no other structure of this formula, so none was compared.", "r²SCAN puts the magnetic metals Cr, Fe and Co too low in energy beside many of their compounds, so one that has been made can seem unstable, most of all where that element is among its competing phases. In our tests, the formation energies of CoSb, Co₂P, Zr₂Co, HfCo₂, FeGe, FeSi and Cr₃Si lay about 0.1 to 0.2 eV per atom above measured ones, but those of Pt's alloys with Cr or Fe (CrPt₃, FePt, FePt₃ and Fe₃Pt) lay about as far below."], "values": {"formation_energy_eV_per_atom": -0.247, "energy_above_hull_meV_per_atom": 0, "cohesive_energy_eV_per_atom": 5.55, "band_gap_eV": 0.0, "states_at_fermi_level_per_eV_per_atom": 1.0, "unenhanced_sommerfeld_coefficient_mJ_per_K2_per_mol_of_atoms": 2.35, "density_g_per_cm3": 12.09, "volume_Å3_per_atom": 20.75, "magnetic_order": "none", "formation_energy_with_spin_orbit_eV_per_atom": -0.253, "band_gap_with_spin_orbit_eV": 0.0, "states_at_fermi_level_with_spin_orbit_per_eV_per_atom": 0.98, "dimensions_of_bonding": 3, "is_polar": false, "nearest_neighbours_Å": {"Hf–Co": 2.55, "Hf–In": 3.0}, "neighbours": {"Hf1": "4 In at 3.00 Å, 1 Co at 3.10 Å and 8 Hf (4 at 3.19, 2 at 3.36 and 2 at 3.43 Å)", "Hf2": "2 Co at 2.55 Å (82° apart), 2 In at 3.12 Å and 10 Hf at 3.19 to 3.43 Å", "Co": "9 Hf (6 at 2.55 and 3 at 3.10 Å)", "In": "9 Hf (6 at 3.00 and 3 at 3.12 Å) and 2 In at 3.36 Å"}, "shortest_distances_of_other_pairs_Å": {"Co–Co": 3.36}, "lowest_mixture_of_other_formulas": [{"formula": "Hf3In", "space_group": "I4/mmm", "share_of_atoms": 0.444, "formation_energy_eV_per_atom": -0.185, "structure_is_by_analogy": true}, {"formula": "Hf2In", "space_group": "I4/mmm", "share_of_atoms": 0.333, "formation_energy_eV_per_atom": -0.22, "structure_is_by_analogy": true}, {"formula": "HfCo", "space_group": "Pm-3m", "share_of_atoms": 0.222, "formation_energy_eV_per_atom": -0.412, "structure_is_from": "the Materials Project"}], "energy_above_that_mixture_meV_per_atom": 0}, "structure": {"cell": {"a": 8.014, "c": 3.358}, "sites": [["Hf", "3f", 0.3866, 0, 0], ["Hf", "3g", 0.7604, 0, 0.5], ["Co", "1a", 0, 0, 0], ["In", "2d", "1/3", "2/3", 0.5]], "relaxed_in": "r²SCAN", "before_relaxation": {"source": "a calculated one from the Alexandria database", "space_group": "P-62m", "cell": {"a": 8.041, "c": 3.367}, "sites": [["Hf", "3f", 0.3848, 0, 0], ["Hf", "3g", 0.7589, 0, 0.5], ["Co", "1a", 0, 0, 0], ["In", "2d", "1/3", "2/3", 0.5]]}}, "notes_on_the_results": {"notes": ["The relaxed crystal is itself among the listed phases, one built by analogy with a form of Hf₆CoAl₂.", "No lower state came from starting with parallel or opposed spins."]}, "run_times": {"relaxation_and_ground_state": ["The learned potential PET-OMat, first guess at the structure, which DFT may not use (9 atoms): 8 s on 4 vCPUs (AMD EPYC).", "r²SCAN single point, 9 runs (9 atoms): from 22 s (275 k-points, light settings) to 66 s (540 k-points) on 4 vCPUs (Intel Xeon), summing to 7.2 min.", "r²SCAN single point, 3 runs (18 atoms, spin-polarised, light settings): from 52 s (150 k-points) to 2.7 min (216 k-points) on 16 vCPUs (Intel Xeon), summing to 6.0 min.", "r²SCAN relaxation (9 atoms, 275 k-points, 5 steps): 47 s on 4 vCPUs (Intel Xeon).", "r²SCAN single point with band energies (9 atoms, 300 k-points, bands at 118 k-points): 21 s on 16 vCPUs (Intel Xeon).", "r²SCAN single point with density of states (9 atoms, 144 k-points, 1,152-point k-mesh for the density of states): 48 s on 4 vCPUs (Intel Xeon).", "r²SCAN+SOC single point with density of states (9 atoms, 144 k-points, 1,152-point k-mesh for the density of states): 66 s on 16 vCPUs (Intel Xeon).", "Together these used 2.6 vCPU-hours."]}}